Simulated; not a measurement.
{"formula": "BaEr2ZnO5", "space_group": "Pnma", "property": "the electronic and static permittivities, Born charges and optical vibrations at Γ", "method": {"name": "the dielectric response, starting from the crystal as relaxed in HSE06+D3", "program": "our DFT code", "run_in": "HSE06+D3", "as_run": ["Our DFT code calculated the response to a field and the vibrations at Γ by perturbation theory in HSE06+D3, for the relaxed crystal. The force constants come from a coarser k-mesh than usual, and are corrected by the change that r²SCAN shows between the two."], "by_quantity": ["birefringence: HSE06+D3, of the electrons alone, at long wavelengths; in size", "refractive index: HSE06+D3, of the electrons alone, at long wavelengths"], "in_general": "Perturbation theory gives the electronic permittivity and, except in most magnets, the Born charges. Where it can't take the ground state's functional, another stands in. Harmonic vibrations give the ions' part. Against measurements, r²SCAN's electronic permittivity was typically 5% off (HSE06's 2%), at worst 31% high or 66% low, and the top frequency 3%. Across 120 crystals, r²SCAN's static permittivity was typically 4% off below 20, and 21% above. Our DFT code gives the electrons' response and force constants. A repeat uses VASP. Our own scripts take slopes where runs give only forces or Berry phases, impose symmetry and sum rules, find the modes, and apply Gonze and Lee's formulas.", "caveats": ["Our PAW files hold the 4f electrons of Er in the core, as those of a trivalent ion, so its 4f moments and levels are left out unless a method treats that shell by name."]}, "notes": ["Our DFT code calculated the response to a field and the vibrations at Γ by perturbation theory in HSE06+D3, for the relaxed crystal. The force constants come from a coarser k-mesh than usual, and are corrected by the change that r²SCAN shows between the two."], "structure": {"cell": {"a": 12.104, "b": 5.608, "c": 6.933}, "sites": [["Ba", "4c", 0.1002, 0.25, 0.0784], ["Er", "4c", 0.2078, 0.25, 0.622], ["Er", "4c", 0.4257, 0.25, 0.9009], ["Zn", "4c", 0.3489, 0.25, 0.3094], ["O", "4c", 0.3992, 0.25, 0.5776], ["O", "8d", 0.0653, 0.5014, 0.6656], ["O", "8d", 0.2244, 0.0002, 0.3611]], "relaxed_in": "HSE06+D3", "starting_structure": "a measured one from the Crystallography Open Database"}, "values": {"electronic_permittivity": 3.98, "static_permittivity": 17.1, "refractive_index": 1.994, "birefringence": 0.015, "lowest_optical_vibration_at_Γ_in_cm⁻¹": 56, "highest_vibration_at_Γ_without_the_longitudinal_shift_in_cm⁻¹": 645, "highest_vibration_at_Γ_with_the_longitudinal_shift_in_cm⁻¹": 645}, "notes_on_the_results": {"notes": ["Electronic permittivity ε∞, with the ions held: 4.01 along a, 3.98 along b and 3.95 along c, with a mean of 3.98. Well below the gap and above the vibrations, the mean gives a refractive index of 1.994, and the birefringence is 0.015.", "Born charges in e, as means over directions, with their range over an element's sites: Ba +2.79, Er +3.67 to +3.77, Zn +2.08, O −2.49 to −2.42.", "Static permittivity, with the ions free and the cell held: 16.2 along a, 18.4 along b and 16.8 along c, with a mean of 17.1. Of the 13.1 that the ions add to the mean, 1.71 comes from the vibration at 288 cm⁻¹ (kinetic energy 79% O and 12% Er), 1.70 from that at 312 cm⁻¹ (80% O and 15% Zn) and 1.63 from that at 234 cm⁻¹ (90% O). The lowest vibration that adds 0.1 or more is at 77 cm⁻¹ (71% Ba and 25% Er), and adds 0.13. The polar vibrations' mean frequency, weighted by what each adds and taken over inverse squares, is 176 cm⁻¹.", "Optical vibrations at Γ, without the longitudinal shift, run from 56 to 645 cm⁻¹, and number 105. The lowest one's kinetic energy is 53% Er, 21% Ba and 17% O, and the highest one's 99% O. With the field that a long polar wave brings, the polar vibrations reach 643 cm⁻¹ at most, so the highest frequency is still the 645 of one that isn't polar."]}, "run_times": {"this_calculation": ["Our DFT code, HSE06+D3 DFPT Γ-point phonons with their ground state (36 atoms, 8 k-points): 74 min on 16 vCPUs (AMD EPYC).", "Our DFT code, r²SCAN DFPT Γ-point phonons with their ground state, 2 runs (36 atoms): 4.8 min (8 k-points) and 13 min (24 k-points) on 16 vCPUs.", "Our DFT code, HSE06 single point (36 atoms, 8 k-points): 94 s on 16 vCPUs (AMD EPYC).", "Our DFT code, HSE06 DFPT permittivity and Born charges with their ground state (36 atoms, 8 k-points): 7.8 min on 16 vCPUs (AMD EPYC).", "Together these used 27 vCPU-hours."]}}